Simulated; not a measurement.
{"formula": "Pa3Rh3Sb4", "space_group": "I-43d", "property": "point defect", "of": {"defect": "C on Sb's site"}, "method": {"name": "HSE06 supercell at one k-point, with the atoms held where r²SCAN left them after a search in PBEsol, and corrected for its size", "program": "VASP 6.6.1, with our DFT code for the band gap and the permittivities, and pydefect 0.10.1 for the correction"}, "notes": ["Only the nearest neighbours are listed, so longer bonds may be left out.", "The remaining notes are on the crystal's structure and ground state.", "Few compounds of Pa have been made, so a missing competing phase is likelier than usual."], "caution": "Some of these results are doubtful; see the notes after them.", "values": {"host_band_gap_eV": 0.91, "stable_charges": null, "transition_levels": [{"charges": "+1/-1", "above_valence_band_eV": null, "below_conduction_band_eV": null}]}, "structure": {"cell": {"a": 9.608}, "sites": [["Pa", "12a", 0.375, 0, 0.25], ["Rh", "12b", 0.875, 0, 0.25], ["Sb", "16c", 0.0854, 0.0854, 0.0854]], "relaxed_in": "r²SCAN", "starting_structure": "a calculated one from the Alexandria database"}, "ground_state": {"method": "r²SCAN", "program": "our DFT code", "energy_above_hull_meV_per_atom": 0, "magnetic_order": "none"}, "notes_on_the_results": {"notes": ["Charges from +3 to −1 were calculated, in a supercell of 60 atoms whose images lie 9.6 Å apart. There, at one mean-value k-point, away from Γ, VASP relaxed 17 defect structures with PBEsol, and then, with r²SCAN, the best at each charge that the defect held. A relaxation stops, often at its first step in the second functional, once it is predicted to gain under 4 meV more in the first or 8 meV in the second, and that gain is counted. One that runs out of steps may have up to 50 meV left. The size correction (after Kumagai and Oba) uses a static permittivity of 54.", "VASP then ran HSE06 on four of the defect's structures and on the perfect cell, with the atoms held. Those are the states that were stable in r²SCAN or might become so, and the hybrid hasn't tested any other charge. The valence-band top is the perfect cell's highest level, moved by r²SCAN's step from its k-point to the true top, and the gap of 0.9 eV is HSE06's by our DFT code. These values leave out spin–orbit coupling, which narrows the ground state's gap by 0.08 eV.", "A carrier is widely spread in the hybrid. In so small a cell its exchange with itself and the size correction then make its level too deep, so that isn't settled.", "A charge of +2 or +3 isn't counted, since its last carriers are probably the band's own, which only so small a cell holds near the defect.", "As the Fermi level rises through the gap, the defect's charge seems to go from +3 to +2, then +1, then −1. (+3/+2) isn't settled, and came out 0.00 eV above the valence-band top and 0.90 eV below the conduction-band bottom. (+2/+1) isn't settled, and came out 0.06 eV above the valence-band top and 0.85 eV below the conduction-band bottom. (+1/−1) isn't settled: at a charge of 0, not every starting structure settled in the search for a distortion that traps its hole. Whatever that state's energy, the charges +1 and −1 cross 0.27 eV above the valence-band top and 0.64 eV below the conduction-band bottom, so the acceptor level is at least that deep. The charge of +1 may not be stable at all, since the state at a charge of 0 may lie lower.", "Counting from the valence-band top, the study from r²SCAN's energies, in the same gap, has (+1/−1) unsettled at 0.30 eV. Not all of that study's levels are settled.", "At a charge of −1, it has 3 Rh at 2.47 to 2.52 Å and 3 Pa at 2.55 Å, where Sb had 3 Rh at 2.69 Å, and lies 1.1 Å off the site. At a charge of +1, it has 2 Rh at 2.12 to 2.27 Å, 1 Pa at 2.45 Å and 1 Sb at 2.47 Å, where Sb had 3 Rh at 2.69 Å (of which 1 Rh is now 4.09 Å away), and lies 1.2 Å off the site. At a charge of +2, with one unpaired electron and 41% of the atoms' spin on three Pa and one Rh, it has 2 Rh at 2.12 to 2.26 Å, 1 Pa at 2.46 Å and 1 Sb at 2.47 Å, where Sb had 3 Rh at 2.69 Å (of which 1 Rh is now 4.10 Å away), and lies 1.2 Å off the site. At a charge of +3, it has 2 Rh at 2.11 to 2.18 Å, 1 Sb at 2.45 Å and 1 Pa at 2.49 Å, where Sb had 3 Rh at 2.69 Å (of which 1 Rh is now 4.11 Å away), and lies 1.2 Å off the site.", "At a charge of +3 and +2 a carrier has a wide orbital, which in so small a cell gains up to 0.10 eV too much by exchange with itself, so it may be bound that much less.", "Much of the conduction-band bottom lies on Pa, whose 5f levels r²SCAN misplaces, so the defect's levels are less sure than usual. That near the valence-band top, and at so high a charge, (+3/+2) and (+2/+1) may not lie in the gap at all, given the error of the correction for the cell's size. Not every starting structure settled in the search for a distortion that traps a hole at a charge of −1, so a lower state at a charge of 0 may have been missed.", "The remaining notes are on the crystal's structure and ground state.", "The ground state's band edges weren't searched for again with spin–orbit coupling, so its gap with that may be too wide.", "In r²SCAN, a gap as narrow as this crystal's is often half the real one, or less."], "on_the_method": {"known_error": "Only two deep acceptors' levels were checked, which were 0.06 and 0.13 eV deeper than measured."}}, "run_times": {"this_property": ["Our DFT code, r²SCAN single point (20 atoms, 3×3×3 k-mesh): 23 s on 4 vCPUs (Intel Xeon).", "Our DFT code, HSE06 single point with band energies (20 atoms, 32 k-points, bands at 3 k-points): 2.8 min on 16 vCPUs (AMD EPYC).", "Our DFT code, r²SCAN single point with band energies (20 atoms, 4×4×4 k-mesh, bands at 4 k-points): 54 s on 4 vCPUs (Intel Xeon).", "Our DFT code, r²SCAN DFPT Γ-point phonons, permittivity and Born charges with their ground state (20 atoms, 5×5×5 k-mesh, 8×8×8 k-mesh for the field's response in a reduced basis): 22 min on 32 vCPUs (Intel Xeon).", "pydefect, finite-size charge corrections, 21 runs: 1 to 4 s each on 4 vCPUs, summing to 52 s.", "Its runs, timed or not, include those on the perfect crystal, and the semilocal search for the defect's structures."]}}